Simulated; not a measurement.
{"formula": "Cs2CePr2Se6", "space_group": "C2/m", "property": "refractive index and optical absorption", "method": {"name": "r²SCAN+rVV10 by independent particles, moved to HSE06's gap, without excitons, local fields, phonons or spin–orbit coupling", "program": "our DFT code", "known_error": "We have no test with 4f electrons held in the core, and in our tests on 54 other crystals with direct gaps over 1.2 eV, it missed the refractive index measured below the gap by 3% on average."}, "notes": ["The 4f electrons of Pr are held in the core, so every transition from or to them is missing, and the real crystal can absorb light below these onsets. r²SCAN+rVV10 misplaces the f levels of Ce, so the transitions from or to them are unreliable.", "The onsets share the error of HSE06's gap. In our three tests on gaps that end in an empty f level, HSE06 without spin–orbit coupling lay 0 to 1.1 eV above the measured optical gap.", "Coordinates of k are in the reciprocal axes of the conventional cell.", "The remaining notes are on the crystal's structure and ground state.", "Pr is calculated as trivalent, with its 4f electrons held in the core, so their moment and levels are left out. Its PAW file is pslibrary's, regenerated with an added f projector that was set by agreement with VASP.", "r²SCAN leaves the 4f electron of trivalent Ce at the Fermi level, which can make an insulator a metal. A partly filled 4f shell has several states in r²SCAN, and a calculation can end in one that is up to 0.1 eV per atom above the lowest.", "The gap in r²SCAN+rVV10 is typically 20 to 30% too narrow, by our tests."], "caution": "The crystal's structure or ground state is in some doubt; see the notes after the results.", "values": {"refractive_index_at_long_wavelengths": 2.28, "electronic_permittivity": 5.18, "refractive_index_at_589_nm": 2.57, "refractive_index_at_589_nm_by_polarisation": {"perpendicular to the ab plane": 2.28, "along a": 2.69, "along b": 2.71}, "birefringence_at_long_wavelengths": 0.211, "birefringence_at_589_nm": 0.427, "abbe_number": null, "onset_of_direct_absorption_at_1_per_μm_eV": 2.29, "onset_above_band_gap_eV": 0.14, "onset_of_direct_absorption_at_10_per_μm_eV": 2.57, "direct_absorption_at_589_nm_per_μm": 0, "efficiency_of_an_ideal_solar_cell_0.5_μm_thick_by_direct_absorption_percent": 16.4}, "structure": {"cell": {"a": 7.457, "b": 12.868, "c": 8.83, "beta": 106.73}, "sites": [["Cs", "4g", 0, 0.1702, 0], ["Ce", "2c", 0, 0, 0.5], ["Pr", "4h", 0, 0.3336, 0.5], ["Se", "4i", 0.2561, 0, 0.3127], ["Se", "8j", 0.2248, 0.1608, 0.6878]], "relaxed_in": "r²SCAN+rVV10", "starting_structure": "a calculated one from the Alexandria database"}, "ground_state": {"method": "r²SCAN+rVV10", "program": "our DFT code", "energy_above_hull_meV_per_atom": 38, "magnetic_order_without_the_4f_moments_of_Pr": "none"}, "notes_on_the_results": {"notes": ["Every transition is moved up by 0.96 eV, which makes the least direct gap 2.14 eV, as in HSE06. That is also its band gap.", "The transition across r²SCAN+rVV10's least direct gap, at the zone-boundary point k = (0, 1, 0), is forbidden or nearly so: its Kane energy 2|p|²/m is under 0.01 eV. The first transition at that point whose mean Kane energy is 1 eV or more lies 1.71 eV higher.", "Some polarisation reaches 1 per μm at 2.27 eV, and at 2.40 eV all of them do, a spread of 0.13 eV. The first polarisation lies at 4° from a and the last perpendicular to the ab plane, 88° apart.", "Up to 9 eV, the mean ε₂, smoothed by 0.1 eV, has peaks of 3.2 at 2.8 eV, 6.7 at 4.5 eV and 8.0 at 7.1 eV.", "The mean index rises by 0.3563 from 656 to 486 nm, for an Abbe number of 4.4, which doesn't count, since the crystal absorbs at or near those wavelengths.", "Sunlight (AM1.5G) offers 11.7 mA/cm² above the band gap of 2.14 eV, of which a film 500 nm thick on a mirror, with no reflection at its front, absorbs 9.7. With only the radiative loss of a perfect absorber with that gap, a film's efficiency would be 16.4%.", "The remaining notes are on the crystal's structure and ground state.", "Its Ce comes out tetravalent, with no moment, which is doubtful in a compound without N, O, F or Cl: in our tests Ce was trivalent in all 30 such compounds that had a gap and a measured structure, though most of their formulas ask for that. So the real crystal, if it exists, may have moments on Ce, and then a narrower gap or none, whatever the method's usual error."]}, "run_times": {"this_property": ["Our DFT code, HSE06 single point with band energies (11 atoms, 45 k-points, bands at 5 k-points): 3.4 min on 32 vCPUs (Intel Xeon).", "Our DFT code, r²SCAN+rVV10 single point with independent-particle optics (11 atoms, 48 k-points, 165 bands, k·p interpolation between the k-points): 3.2 min on 4 vCPUs (Intel Xeon).", "Our DFT code, r²SCAN+rVV10 single point with independent-particle optics (11 atoms, 48 k-points, 1 k-point for the optics, 42 empty bands): 1.9 min on 4 vCPUs (Intel Xeon).", "Together these used 2.1 vCPU-hours."]}}